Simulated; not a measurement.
{"material": "amorphous Zr₅₀Ti₃₃W₁₇ oxide", "nominal_atomic_percent": {"O": 68.45, "Ti": 10.41, "W": 5.36, "Zr": 15.77}, "how_its_cells_were_made": "The learned potential PET-MAD-S 1.6 cooled 6 melts of about 102 atoms (starting temperature 3300 to 4100 K) at 73 to 91 K/ps, with its pressure corrected to DFT's, to 45% of their starting temperature, and then to 300 K in a few ps. VASP, in r²SCAN+rVV10 without spin, then relaxed each glass's atoms and volume at 0 K. Springs kept the hot anions from pairing. So fast a quench leaves more disorder than a real glass has, and the composition may really crystallise or unmix.", "cells": 6, "density": {"method": "The volume that VASP's r²SCAN+rVV10 gave after the learned potential's quench.", "known_error": "It was 4% from the measured density (root mean square) in 45 oxide glasses and dense films.", "g_per_cm3": 5.34}, "thermal_conductivity": {"method": "Calculated by the harmonic theory of Allen and Feldman, in r²SCAN+rVV10 without spin, by our plane-wave PAW DFT code. That relaxed each cell's atoms again at its volume, to 0.003 eV/Å, and found its force constants by perturbation theory, at 500 eV and Γ. They were interpolated to 4×4×4 wavevectors, with the long-ranged forces of the Born charges. A mode's diffusivity sums its couplings to the others by the heat flux, and we gave that sum's delta function a Gaussian's standard deviation of 1.1 to 1.2 meV, which is four spacings of the lower half of the modes. The modes have Bose–Einstein statistics, and the structure is frozen at every temperature. Anharmonicity, the long free paths of sound waves, any electrons' heat and a film's interfaces are left out.", "known_error": "It usually reads low, and it failed its check on films. For about 55 bulk oxide glasses at room temperature, it gave a median 0.8 of the measured value, and 0.65 to 1.1 for eight in ten. About a quarter of those were measured as diffusivities, which we multiplied by our own heat capacities. For 19 oxide and nitride films the median was 0.8 too, but that range was 0.5 to 1.6, and it predicted the changes between one laboratory's films no better than assuming none. In–Zn and In–Ga–Zn oxides read 0.45 to 0.75, and no oxide of Hf or Zr could be checked. Other temperatures are nearly unchecked, and the cold values can be much lower still, as Si₃N₄'s was at 100 K.", "numerical_tests": "In tests on three to fourteen oxide cells each, other k-points, a higher cutoff or HSE06 moved the value at 300 K by under 2%. Twice the atoms moved Al₂O₃'s by 2%, and SiO₂'s by −1 ± 8%. VASP's force constants, with our own sum, agreed within 3% in two cells.", "cautions": ["Some of these results are doubtful; see the notes after them."], "at_300_k_w_per_m_k": 0.94, "its_standard_error_over_the_cells": 0.01, "by_cell_at_300_k_w_per_m_k": {"1": 0.884, "2": 0.939, "3": 0.95, "4": 0.981, "5": 0.94, "6": 0.946}, "thermal_diffusivity_at_300_k_mm2_per_s": 0.385, "by_temperature_w_per_m_k": {"100 K": 0.446, "150 K": 0.634, "200 K": 0.77, "250 K": 0.869, "300 K": 0.94, "400 K": 1.03, "500 K": 1.08, "600 K": 1.12}, "notes_on_the_results": {"cautions": ["In cells 2, 3 and 6, some interpolated modes away from Γ are imaginary, and are left out."]}}, "minimum_thermal_conductivity": {"method": "Cahill and Pohl's formula, for comparison, with the speeds of sound from Voigt's averages of VASP's r²SCAN+rVV10 elastic constants. For those a learned potential proposed how the ions follow a strain.", "known_error": "For about 75 oxides and nitrides, the value at 300 K was a median 1.0 times the measured one, and 0.7 to 1.6 for eight in ten. Such cells' Young's moduli average about a fifth under the measured ones, so the speeds are probably a tenth low.", "longitudinal_and_transverse_speeds_km_per_s": [5.31, 2.8], "at_300_k_w_per_m_k": 0.99, "at_high_temperature_w_per_m_k": 1.1}, "thermodynamics": {"method": "Our harmonic sums over the same r²SCAN+rVV10 modes of our DFT code, at constant volume.", "known_error": "They weren't checked against measurements. They leave out anharmonicity, expansion, the glass transition and the configurational entropy.", "heat_capacity_j_per_g_k": {"100 K": 0.178, "150 K": 0.278, "200 K": 0.356, "250 K": 0.415, "300 K": 0.458, "400 K": 0.514, "500 K": 0.547, "600 K": 0.567}, "vibrational_entropy_at_300_k_j_per_k_and_mole_of_atoms": 18.6, "zero_point_energy_mev_per_atom": 72.0}, "vibrations": {"method": "Our sums over the same harmonic r²SCAN+rVV10 modes and Allen–Feldman diffusivities of our DFT code, with the cells pooled. A participation ratio is 1 where all atoms share a mode's energy equally.", "known_error": "They weren't checked against measurements. In four cells of various glasses, VASP's wavenumbers agreed within about 5 cm⁻¹ (root mean square). So small a cell describes the lowest band poorly, and overstates a localised mode's participation ratio.", "columns": ["per cent of the modes", "their mean diffusivity in mm²/s", "per cent of the conductivity at 300 K", "their mean participation ratio at Γ", "per cent of the infrared intensity at Γ, by the Born charges of every cell"], "by_wavenumber_per_cm": {"0 to 100": [7.2, 0.684, 17.1, 0.24, 0.9], "100 to 200": [16.6, 0.442, 24.8, 0.37, 5.0], "200 to 300": [17.9, 0.381, 21.3, 0.44, 14.4], "300 to 400": [16.0, 0.329, 14.7, 0.43, 20.1], "400 to 500": [13.5, 0.267, 8.8, 0.35, 17.7], "500 to 600": [9.9, 0.258, 5.2, 0.28, 17.0], "600 to 700": [7.2, 0.325, 3.9, 0.26, 12.0], "700 to 800": [5.5, 0.361, 2.6, 0.26, 7.5], "800 to 900": [4.3, 0.301, 1.4, 0.18, 4.1], "900 to 1000": [1.7, 0.082, 0.1, 0.05, 1.1], "1000 to 1100": [0.2, 0.018, 0.0, 0.02, 0.2]}}, "dielectric_response": {"method": "Perturbation theory in r²SCAN+rVV10 by our DFT code, on a shifted 2×2×2 mesh, with the ions' part from the harmonic modes at Γ. One soft mode can dominate that part in a cell, so these are medians over every cell.", "known_error": "These weren't themselves checked against measurements. In 356 oxide cells both constants were a median 2% above those of a method in VASP, whose static constant erred by about 25% against measured oxides. That one was 1.6 to 1.8 times too high for five of nine films with much La or Zr, and only 0.4 to 0.6 of the four highest measured constants, those of Nb₂O₅, SrTa₂O₆, LaLuO₃ and a bismuth borate.", "electronic_dielectric_constant": 4.85, "static_dielectric_constant": 23.9, "mean_born_charges_e": {"O": -2.51, "Ti": 4.99, "W": 6.35, "Zr": 5.48}}, "run_times": ["r²SCAN+rVV10 relaxation, perturbation theory with a field and Allen–Feldman sums in our DFT code, 6 runs (101 to 102 atoms): 547 to 664 s each on 16 vCPUs (AMD EPYC)."]}